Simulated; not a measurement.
{"title": "H₂O replacing OCH₃ on (*O)₃Si(OCH₃), on α-cristobalite SiO₂(101) with 4.9 single silanols per nm²", "sort": "exchange of an end group", "process": "chemical etching, by neutral molecules or atoms in a vacuum, with no ions, light or solvent", "equation": "(*O)₃Si(OCH₃) + H₂O(g) → (*O)₃Si(OH) + CH₃OH(g)", "notation": "A star marks an atom that is bound to the rest of the solid, a dot a dangling bond, and (g) one molecule or atom in the gas.", "surface": "α-cristobalite SiO₂(101) with 4.9 single silanols per nm². On the reacting Si atom, OCH₃ took the place of OH.", "molecules": ["H₂O, water"], "series": [{"series": "A molecule breaks one of a surface atom's bonds (the proton's relay: none; the surface: α-cristobalite SiO₂(101) with 4.9 single silanols per nm²; the site: 1; the bond: to OCH₃; the atom's end groups: (OCH₃); the atom's bonds to the solid: 3)", "what_changes": "the etchant", "here": "H₂O"}, {"series": "A molecule breaks one of a surface atom's bonds (the etchant: H₂O; the proton's relay: none; the surface: α-cristobalite SiO₂(101) with 4.9 single silanols per nm²; the site: 1; the atom's bonds to the solid: 3; the kind of bond: an end group's)", "what_changes": "the atom's end groups", "here": "(OCH₃), bond to OCH₃"}, {"series": "A molecule breaks one of a surface atom's bonds (the etchant: H₂O; the proton's relay: none; the atom's end groups: (OCH₃); the atom's bonds to the solid: 3; the kind of bond: an end group's)", "what_changes": "the surface and its site", "here": "α-cristobalite SiO₂(101) with 4.9 single silanols per nm²; site 1; (*O)₃Si(OCH₃); bond to OCH₃"}], "method": {"slab": "The slab was cut from the bulk crystal, with two sheets of tetrahedra. Its lowest layers are held at the bulk's places, and their cut bonds are capped with H. Its top was annealed with the learned potential PET-MAD-S 1.6, and r²SCAN+rVV10 then chose among several forms. For this record DFT relaxed all but the 40 held atoms of the slab's 115 (Si₃₂CH₁₈O₆₄), in a periodic cell of 12.86 by 12.86 Å at 99° (1.63 nm²) that is 25 Å high. The cell's sides and the held atoms' places were set beforehand, with our DFT code, another plane-wave PAW code.", "dft": "Plane-wave PAW DFT in VASP 6.6.1, with a cutoff of 500 eV, the Γ point alone, Gaussian smearing of 0.01 eV and a dipole correction. Each gas is one molecule in a box, at the same cutoff. The PAW datasets are VASP's C_GW_new, H_GW, O_GW_new and Si, whose projectors are applied in real space on slabs. Structures were converged on r²SCAN+rVV10's own forces, to 0.03 eV/Å unless a doubt says otherwise, by our optimiser, in which a learned potential only chooses the next point. Each energy is then a single point from a fresh start, with its total moment held at a whole number. Where a closed shell on a slab had orbitals that polarise easily, or a narrow gap, a start with opposed moments was tried too, and a triplet if that won, if the gap was narrow or, in r²SCAN+rVV10, if one atom had filled and empty levels close together. A molecule with a small gap was tried at other total moments. Other methods began from r²SCAN+rVV10's moments, and on a slab kept an open shell's total. The lowest state is given, and that search can miss a lower one. The values in HSE06-D3(BJ), rev-vdW-DF2 and RPBE are such single points on r²SCAN+rVV10's structures, and not those methods' own minima or saddles. RPBE has no dispersion term, so can put a state that dispersion binds, as it does a large adsorbed molecule, far too high. Short launches in RPBE start each run, seed its spins, and print the charges of r²SCAN+rVV10's orbitals, which they then hold still. Their energies and forces, of which VASP can warn, aren't used. HSE06's exact exchange is on VASP's coarser grid (PRECFOCK = Fast), which by an estimate puts about 1% of such cases off by 0.02 to 0.05 eV, or over 10% of a small value.", "search": "Paths were searched with the potential PET-MAD (PET-MAD-S 1.6, learned from r²SCAN without spin), with D3(BJ) added. From 1 choice of reacting atoms it relaxed 208 poses with the bonds half made, tried to climb from 19 of them to saddles, and drove the bonds from 16 other starts, and found 35 paths, repeats included. 8 of the lowest paths were then tried in DFT. The record gives one that runs downhill from the gas if there is one, and otherwise the lowest, preferring those without side reactions. Each saddle has a negative curvature in DFT, and was followed down on both sides. A lower path, or another reaction altogether, may exist. Any barrier between the gas and the path's start wasn't searched for in DFT. Beside those counts, a second search from 28 new starts, with another learned potential, offered DFT two further paths. The lowest product was also sought by a second search, from new starts.", "clusters": "A value “on a cluster” is the slab's in HSE06-D3(BJ), plus the named method's less HSE06-D3(BJ)'s on CH8O5Si, which is cut from each structure around the reacting atoms, with H on its 3 cut bonds. A gas is its own cluster. Those runs are PySCF's, all-electron and scalar-relativistic (X2C), with density fitting and no counterpoise correction. The functionals are in x2c-TZVPPall with added diffuse functions, and the VV10 and rVV10 terms are evaluated on densities that were converged without them. CCSD(T) is on restricted Hartree–Fock orbitals in x2c-TZVPPall, with a frozen core, and without the empty natural orbitals that MP2 and HSE06 hardly fill. MP2 adds those orbitals and the step to x2c-QZVPPall with diffuse functions, without extrapolating. Whatever the cluster leaves out, such as most of a molecule's binding by dispersion, stays the hybrid's. As a test of the cut, the change from r²SCAN+rVV10 to HSE06-D3(BJ) in the barrier differs by 0.02 eV between cluster and slab, or 1% of that value. In six steps of deposition, ωB97M-V's values on a cluster lay a mean 0.07 eV (6%) from its values on the whole slab in our DFT code, mostly binding more, and 0.19 eV (25%) for one adsorption.", "zero_point_terms": "They are harmonic, from the vibrations of 12 atoms at and around the reacting bonds, with all the others held. DFT's are from central differences of 0.03 Å, which soften the turning of an X–H, so that a free H₂'s or HF's reads up to about 200i cm⁻¹. "}, "known_errors": ["Where 17 saddles from the same search were set against experiments, mostly for small molecules on silicon and metals, r²SCAN+rVV10's energy from the gas was off by 0.38 eV on average (70% of their mean size), and too low in 16. Against seven measured activation energies of eliminations from silanes, halodisilanes and germanes in the gas, r²SCAN+rVV10 with zero-point terms was off by 0.18 eV on average (8%), and missed our mark on the changes between like reactions (0.28 eV off, or about 100% of their mean size). On those molecules ωB97M-V (7%) and CCSD(T) (5%) met our marks. The highest step of one atom's removal didn't predict the measured activation energies of eight whole etches of Si and SiO₂, and missed our mark. Three of those, all by halogens or their atoms, had a stage for which no path to a stable product was found, and the other five were off by 0.8 eV on average (about 80%). These checks, and any counts of repeated searches, are from calculations in our DFT code, another code. The quickest 26 of 28 steps that were searched afresh in both codes had the same sort of outcome, though in one a search found only a part of the path. Their r²SCAN+rVV10 barriers and other energies differed by a mean 0.018 eV (under 2%), and by at most 0.05 eV but for two reaction energies (0.13 and 0.28 eV), whose searches probably found different products. The other 2 weren't compared.", "In a random 44 steps with a whole barrier, a harder search from another seed moved that by a mean 0.04 eV (3%), and lowered no highest saddle by over 0.05 eV, but in two it found only a barrier 0.3 or 0.5 eV (5 or 48%) higher. Of eight with a partial or stray path, it lowered one by 1.05 eV (75% of those barriers' mean). Of 11 with no barrier, it gave a saddle in one. ", "Energies are electronic ones, extrapolated to no smearing, with no zero-point, thermal or entropy terms and no spin–orbit coupling. They hold for this slab and coverage, and the slab's size wasn't varied for this case."], "reacting_bonds": {"mechanism_searched": "The reacting Si atom gains OH, and the O atom from which it parts gains H.", "site_and_mechanism": "directly", "bonds_to_form": ["Si81–O116", "O111–H117"], "bonds_to_break": ["O116–H117", "Si81–O111"]}, "outcome": "One saddle was found on the path.", "values": [{"quantity": "barrier", "definition": "The energy of the saddle less that of the adsorbed complex. The path itself starts 0.09 eV above the latter, and no barrier between those two was calculated.", "eV": {"r²SCAN+rVV10": 1.58, "CCSD(T) on a cluster": 1.76, "HSE06-D3(BJ)": 1.64, "rev-vdW-DF2": 1.54, "RPBE": 1.79, "ωB97M-V on a cluster": 1.66}, "agreement": "The slab's 3 methods with dispersion span 0.10 eV, or 6% of r²SCAN+rVV10's value.", "zero_point_term_to_add_eV": {"r²SCAN+rVV10": -0.08}}, {"quantity": "saddle's energy from the gas", "definition": "The energy of the saddle less that of the reactants apart. It's negative where the saddle lies below the gas's level.", "eV": {"r²SCAN+rVV10": 0.85, "CCSD(T) on a cluster": 1.08, "HSE06-D3(BJ)": 0.95, "rev-vdW-DF2": 0.87, "RPBE": 1.43, "ωB97M-V on a cluster": 0.98}, "agreement": "The slab's 3 methods with dispersion agree on the sign, and span 0.10 eV, or 12% of r²SCAN+rVV10's value. RPBE, without dispersion, has the same sign as r²SCAN+rVV10.", "zero_point_term_to_add_eV": {"r²SCAN+rVV10": 0.04}}, {"quantity": "reverse barrier", "definition": "The energy of the saddle less that of the path's end.", "eV": {"r²SCAN+rVV10": 1.4, "CCSD(T) on a cluster": 1.58, "HSE06-D3(BJ)": 1.49, "rev-vdW-DF2": 1.36, "RPBE": 1.77, "ωB97M-V on a cluster": 1.5}, "agreement": "The slab's 3 methods with dispersion span 0.13 eV, or 9% of r²SCAN+rVV10's value.", "zero_point_term_to_add_eV": {"r²SCAN+rVV10": -0.07}}, {"quantity": "adsorption energy", "definition": "The energy of the adsorbed complex less that of the reactants apart. It's negative where the gas binds, before it reacts. Only places near the reacting sites were searched.", "eV": {"r²SCAN+rVV10": -0.73, "CCSD(T) on a cluster": -0.68, "HSE06-D3(BJ)": -0.69, "rev-vdW-DF2": -0.67, "RPBE": -0.35, "ωB97M-V on a cluster": -0.68}, "agreement": "The slab's 3 methods with dispersion agree on the sign, and span 0.06 eV, or 8% of r²SCAN+rVV10's value. RPBE, without dispersion, has the same sign as r²SCAN+rVV10.", "zero_point_term_to_add_eV": {"r²SCAN+rVV10": 0.12}}, {"quantity": "reaction energy", "definition": "The energy of the products apart less that of the reactants apart. It's negative where the step releases energy. The surface after was relaxed from this path's end, and may not be in its lowest form.", "eV": {"r²SCAN+rVV10": 0.13, "CCSD(T) on a cluster": 0.15, "HSE06-D3(BJ)": 0.12, "rev-vdW-DF2": 0.15, "RPBE": -0.11, "ωB97M-V on a cluster": 0.13}, "agreement": "The slab's 3 methods with dispersion agree on the sign, and span 0.03 eV, or 23% of r²SCAN+rVV10's value. RPBE, without dispersion, has the opposite sign to r²SCAN+rVV10.", "zero_point_term_to_add_eV": {"r²SCAN+rVV10": 0.05}}, {"quantity": "reaction energy to the lowest product found", "definition": "The same equation's energy, to the lowest product of a separate search over sites and conformers, which a learned potential proposed and DFT relaxed. No path to that product was calculated. This case's series take this value. Its route or site: directly. In it Si81 is bonded to O85, O78, O57 and O116; O116 is bonded to H118 and Si81.", "eV": {"r²SCAN+rVV10": 0.04, "HSE06-D3(BJ)": 0.05, "rev-vdW-DF2": 0.05, "RPBE": -0.09}, "agreement": "The slab's 3 methods with dispersion agree on the sign, and span 0.01 eV. RPBE, without dispersion, has the opposite sign to r²SCAN+rVV10."}, {"quantity": "reaction energy before anything leaves", "definition": "The energy of the path's end less that of the reactants apart.", "eV": {"r²SCAN+rVV10": -0.55, "CCSD(T) on a cluster": -0.5, "HSE06-D3(BJ)": -0.54, "rev-vdW-DF2": -0.49, "RPBE": -0.34, "ωB97M-V on a cluster": -0.52}, "agreement": "The slab's 3 methods with dispersion agree on the sign, and span 0.06 eV, or 11% of r²SCAN+rVV10's value. RPBE, without dispersion, has the same sign as r²SCAN+rVV10.", "zero_point_term_to_add_eV": {"r²SCAN+rVV10": 0.11}}, {"quantity": "desorption energy of what leaves", "definition": "The energy of the products apart less that of the path's end. It includes the surface's relaxation afterwards, and no barrier to it was searched for.", "eV": {"r²SCAN+rVV10": 0.68, "CCSD(T) on a cluster": 0.65, "HSE06-D3(BJ)": 0.66, "rev-vdW-DF2": 0.63, "RPBE": 0.23, "ωB97M-V on a cluster": 0.66}, "agreement": "The slab's 3 methods with dispersion agree on the sign, and span 0.05 eV, or 7% of r²SCAN+rVV10's value. RPBE, without dispersion, has the same sign as r²SCAN+rVV10.", "zero_point_term_to_add_eV": {"r²SCAN+rVV10": -0.06}}], "rate_constants": {"about": "log₁₀ of rates in s⁻¹ over one saddle at one site, by harmonic transition-state theory. Each takes its method's energies, and r²SCAN+rVV10's quantum vibrations of the atoms that the zero-point terms cover, with those under 50 cm⁻¹ raised to that. The spread is that of the methods with dispersion. It isn't the whole error, since tunnelling, other paths, anharmonic motion and the other atoms' entropy are left out. None is given where a barrier is too low for the theory, or from a molecule that the method binds by under 3kT. They haven't been checked against measurements, and aren't rates of growth or etching.", "tables": [{"of": "From the gas over the saddle. It's for a free site and an ideal gas at 1 Torr, and holds while adsorbed molecules mostly desorb again. None is given where they would mostly fill the site.", "rates": [{"celsius": 25, "log10_per_second": {"r²SCAN+rVV10": null, "CCSD(T) on a cluster": -16.7, "HSE06-D3(BJ)": -14.5, "rev-vdW-DF2": -13.2, "RPBE": -22.6, "ωB97M-V on a cluster": -14.9}}, {"celsius": 250, "log10_per_second": {"r²SCAN+rVV10": -6.7, "CCSD(T) on a cluster": -8.9, "HSE06-D3(BJ)": -7.6, "rev-vdW-DF2": -6.9, "RPBE": -12.3, "ωB97M-V on a cluster": -7.9}, "spread_in_decades": 2.2}, {"celsius": 600, "log10_per_second": {"r²SCAN+rVV10": -3.3, "CCSD(T) on a cluster": -4.6, "HSE06-D3(BJ)": -3.9, "rev-vdW-DF2": -3.4, "RPBE": -6.7, "ωB97M-V on a cluster": -4.0}, "spread_in_decades": 1.3}]}, {"of": "From the adsorbed complex over the saddle. The molecule can desorb instead, so this doesn't rank gases by how readily they react.", "rates": [{"celsius": 25, "log10_per_second": {"r²SCAN+rVV10": -13.1, "CCSD(T) on a cluster": -16.2, "HSE06-D3(BJ)": -14.1, "rev-vdW-DF2": -12.5, "RPBE": -16.6, "ωB97M-V on a cluster": -14.4}, "spread_in_decades": 3.7}, {"celsius": 250, "log10_per_second": {"r²SCAN+rVV10": -2.3, "CCSD(T) on a cluster": -4.0, "HSE06-D3(BJ)": -2.9, "rev-vdW-DF2": -1.9, "RPBE": -4.3, "ωB97M-V on a cluster": -3.0}, "spread_in_decades": 2.1}, {"celsius": 600, "log10_per_second": {"r²SCAN+rVV10": 3.4, "CCSD(T) on a cluster": 2.4, "HSE06-D3(BJ)": 3.1, "rev-vdW-DF2": 3.6, "RPBE": 2.3, "ωB97M-V on a cluster": 3.0}, "spread_in_decades": 1.2}]}, {"of": "Backwards from the path's end over the saddle. The molecule can desorb instead, so this doesn't rank gases by how readily they react.", "rates": [{"celsius": 25, "log10_per_second": {"r²SCAN+rVV10": -10.3, "CCSD(T) on a cluster": -13.4, "HSE06-D3(BJ)": -11.9, "rev-vdW-DF2": -9.6, "RPBE": -16.6, "ωB97M-V on a cluster": -12.0}, "spread_in_decades": 3.8}, {"celsius": 250, "log10_per_second": {"r²SCAN+rVV10": -0.8, "CCSD(T) on a cluster": -2.5, "HSE06-D3(BJ)": -1.6, "rev-vdW-DF2": -0.4, "RPBE": -4.3, "ωB97M-V on a cluster": -1.7}, "spread_in_decades": 2.1}, {"celsius": 600, "log10_per_second": {"r²SCAN+rVV10": 4.3, "CCSD(T) on a cluster": 3.3, "HSE06-D3(BJ)": 3.8, "rev-vdW-DF2": 4.5, "RPBE": null, "ωB97M-V on a cluster": 3.7}, "spread_in_decades": 1.2}]}]}, "states": {"about": "All of these are r²SCAN+rVV10's, unless a key names another method. An atom's number is its place in the cell, and a bonded neighbour is any atom within about 1.3 times the sum of the covalent radii, which at a saddle can be a mere contact. Energies count from the surface before the step, with any arriving gas far away. An imaginary wavenumber is from DFT's curvature along a direction that the optimiser's model gave, so its size is roughly a lower limit. Stiff vibrations are the harmonic ones above 1300 cm⁻¹, of the atoms around the reacting bonds alone. A slab's gap and edges are those of the whole thin slab at its k-points, surface states and underside included, so they aren't the material's own. Where a molecule has no bound empty level, its LUMO is a state of its box. The dipole is the whole cell's, and is positive where its positive end is on top. Bader's charges are from VASP's smooth valence density, in basins that critic2 found, and in tests lay up to 0.23 e from those of our DFT code (about 6% of Si's, and 10% of H's). ", "in_order": [{"state": "the surface before the step", "is": "a minimum", "lengths_Å": {"Si81–O111": 1.62}, "stiff_vibrations_per_cm": [1476, 1487, 1495, 3021, 3098, 3120], "bonded_neighbours_Å": {"Si81": "O78 1.62, O85 1.62, O111 1.62, O57 1.62", "O111": "C112 1.43, Si81 1.62"}, "bader_charges_e": {"Si81": 3.24, "O111": -1.4}, "gap_eV": {"r²SCAN+rVV10": 6.26, "HSE06-D3(BJ)": 7.31}, "band_edges_from_the_vacuum_eV": {"r²SCAN+rVV10": {"highest_filled": -7.68, "lowest_empty": -1.42}, "HSE06-D3(BJ)": {"highest_filled": -8.57, "lowest_empty": -1.26}}, "dipole_e_Å": 0.04, "angles_deg": {"Si81–O111–C112": 125}}, {"state": "the arriving gas", "is": "a molecule of H₂O", "lengths_Å": {"O116–H117": 0.96}, "stiff_vibrations_per_cm": [1629, 3778, 3882], "bonded_neighbours_Å": {"O116": "H117 0.96, H118 0.96", "H117": "O116 0.96"}, "bader_charges_e": {"O116": -1.25, "H117": 0.62}, "homo_lumo_gap_eV": {"r²SCAN+rVV10": 7.19, "HSE06-D3(BJ)": 7.95}}, {"state": "the adsorbed complex", "is": "a minimum off the path, the lowest that was found with the gas whole, which may lie at another site", "energy_eV": -0.73, "lengths_Å": {"O116–H117": 0.98, "O116–H102": 1.66, "H117–O111": 1.75}, "bonded_neighbours_Å": {"H102": "O98 1.00", "O111": "C112 1.44, Si81 1.63", "O116": "H118 0.97, H117 0.98", "H117": "O116 0.98"}, "bader_charges_e": {"H102": 0.68, "O111": -1.39, "O116": -1.3, "H117": 0.67, "sum over the atoms from the gas": 0.02}, "gap_eV": {"r²SCAN+rVV10": 6.34, "HSE06-D3(BJ)": 7.47}, "dipole_e_Å": -0.06}, {"state": "the path's start", "is": "a minimum", "energy_eV": -0.64, "lengths_Å": {"Si81–O116": 3.97, "O111–H117": 1.8, "O116–H117": 0.98, "Si81–O111": 1.63}}, {"state": "the saddle", "is": "a saddle", "energy_eV": 0.85, "lengths_Å": {"Si81–O116": 1.9, "O111–H117": 1.12, "O116–H117": 1.3, "Si81–O111": 1.79}, "angles_deg": {"H117–O116–Si81": 77, "O111–Si81–O116": 71, "O116–H117–O111": 125, "Si81–O111–H117": 87}, "imaginary_wavenumber_per_cm": 814, "stiff_vibrations_per_cm": [1459, 1474, 1491, 2172, 3047, 3139, 3154, 3512], "bonded_neighbours_Å": {"Si81": "O57 1.63, O78 1.65, O85 1.67, O111 1.79, O116 1.90", "O111": "H117 1.12, C112 1.44, Si81 1.79", "O116": "H118 0.98, Si81 1.90", "H117": "O111 1.12"}, "bader_charges_e": {"Si81": 3.25, "O111": -1.34, "O116": -1.4, "H117": 0.66}, "gap_eV": {"r²SCAN+rVV10": 6.26, "HSE06-D3(BJ)": 7.21}, "dipole_e_Å": 0.39}, {"state": "the path's end", "is": "a minimum", "energy_eV": -0.55, "lengths_Å": {"Si81–O116": 1.64, "O111–H117": 0.97, "O116–H117": 2.03, "Si81–O111": 4.03}, "bonded_neighbours_Å": {"Si81": "O85 1.61, O57 1.62, O78 1.62, O116 1.64", "O111": "H117 0.97, C112 1.43", "O116": "H118 0.97, Si81 1.64", "H117": "O111 0.97"}, "bader_charges_e": {"Si81": 3.24, "O111": -1.23, "O116": -1.47, "H117": 0.68}, "gap_eV": {"r²SCAN+rVV10": 5.52, "HSE06-D3(BJ)": 6.54}, "dipole_e_Å": 0.06}, {"state": "the surface after the step", "is": "a minimum", "lengths_Å": {"Si81–O116": 1.63}, "stiff_vibrations_per_cm": [3749], "bonded_neighbours_Å": {"Si81": "O85 1.61, O78 1.62, O57 1.62, O116 1.63", "O116": "H118 0.97, Si81 1.63"}, "bader_charges_e": {"Si81": 3.24, "O116": -1.48}, "gap_eV": {"r²SCAN+rVV10": 6.53, "HSE06-D3(BJ)": 7.56}, "band_edges_from_the_vacuum_eV": {"r²SCAN+rVV10": {"highest_filled": -8.03, "lowest_empty": -1.5}, "HSE06-D3(BJ)": {"highest_filled": -8.96, "lowest_empty": -1.4}}, "dipole_e_Å": 0.03}, {"state": "the leaving gas", "is": "a molecule of CH₄O", "lengths_Å": {"O111–H117": 0.96}, "stiff_vibrations_per_cm": [1365, 1462, 1486, 1497, 2977, 3032, 3106, 3793], "bonded_neighbours_Å": {"O111": "H117 0.96, C112 1.42", "H117": "O111 0.96"}, "bader_charges_e": {"O111": -1.16, "H117": 0.6}, "homo_lumo_gap_eV": {"r²SCAN+rVV10": 6.38, "HSE06-D3(BJ)": 7.04}}]}, "structures": {"about": "Positions in Å of the reacting groups and the atoms that hold them, with the vacuum along +z. The minima and saddles are r²SCAN+rVV10's. The slab is periodic in its plane, so two bonded atoms may be printed a cell apart.", "the path's start": "O57 5.30 11.13 11.70; O78 3.75 13.07 12.44; Si81 5.13 12.30 12.80; O85 6.38 13.32 12.82; O111 4.97 11.72 14.31; C112 6.09 11.40 15.15; H113 6.48 10.41 14.89; H114 6.88 12.15 15.04; H115 5.73 11.39 16.18; O116 3.55 9.53 15.17; H117 3.86 10.40 14.84; H118 2.61 9.53 14.96", "the saddle": "O57 5.44 11.17 11.71; O78 3.70 13.01 12.53; Si81 5.06 12.17 12.94; O85 6.19 13.38 12.76; O111 5.67 12.00 14.62; C112 7.01 12.19 15.13; H113 7.73 11.72 14.46; H114 7.20 13.26 15.20; H115 7.05 11.72 16.11; O116 4.08 10.79 13.83; H117 4.94 11.16 14.73; H118 3.14 10.97 14.02", "the path's end": "O57 5.29 11.06 11.66; O78 3.76 13.06 12.40; Si81 5.09 12.22 12.77; O85 6.37 13.19 12.84; O111 7.22 10.24 15.56; C112 8.09 11.37 15.49; H113 9.06 11.05 15.88; H114 8.22 11.72 14.46; H115 7.72 12.20 16.10; O116 4.87 11.52 14.24; H117 6.37 10.51 15.17; H118 3.95 11.48 14.52"}, "run_times": ["relaxations with the learned potential PET-MAD and D3(BJ) (115 atoms): 118 s on 8 vCPUs (Intel Xeon).", "search for the step's paths with the learned potential PET-MAD and D3(BJ) (118 atoms): 2,986 s on 16 vCPUs (AMD EPYC).", "starts for a second search with the learned potential PET-MAD and D3(BJ) (118 atoms): 433 s on 8 vCPUs (AMD EPYC).", "searches for saddles and their ends with a learned potential, and not DFT (118 atoms): 179 s on one shared H100.", "single points on a second search's paths with the learned potential PET-MAD and D3(BJ) (118 atoms): 310 s on 4 vCPUs (AMD EPYC).", "search for the lowest product with the learned potential PET-MAD and D3(BJ) (118 atoms): 659 s on 16 vCPUs (AMD EPYC).", "first guesses at the step's saddles with the learned potential PET-MAD and D3(BJ) (118 atoms): 343 s on 16 vCPUs (AMD EPYC).", "relaxations with a learned potential, and not DFT (112 atoms): 34 s on one shared H100.", "checks of the proposed structures with the learned potential PET-MAD and D3(BJ) (118 atoms): 58 s on 8 vCPUs (AMD EPYC).", "single points of a molecule or a capped cluster in HSE06-D3(BJ), ωB97M-V, r²SCAN+rVV10, in a triple-zeta basis, in PySCF, 7 runs (3 to 15 atoms): 12 to 80 s each on 8 vCPUs (AMD EPYC, Intel Xeon).", "CCSD(T) of a molecule or a capped cluster in a triple-zeta basis, with MP2 in a quadruple-zeta one, in PySCF, 4 runs (3 to 12 atoms): 6 to 103 s each on 8 vCPUs (AMD EPYC, Intel Xeon).", "CCSD(T) of a molecule or a capped cluster in a triple-zeta basis, with MP2 in a quadruple-zeta one, in PySCF, 3 runs (15 atoms): 154 to 156 s each on 16 vCPUs (AMD EPYC)."]}